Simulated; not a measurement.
{"formula": "C2H5ClCuO4", "space_group": "P2_1/c", "property": "band gap", "method": {"name": "HSE06, without phonons or spin–orbit coupling", "program": "dft", "known_error": "In our tests on nine magnetic oxides of copper, HSE06's gap was always wider than the measured one, by 1.4 eV on average."}, "notes": ["The least direct gap is taken within one spin.", "Excitations within a partly filled d shell can absorb light far below this gap.", "Coordinates of k are in the reciprocal axes of the conventional cell.", "The remaining notes are on the crystal's structure and ground state.", "r²SCAN binds monovalent Cu in oxides too weakly against divalent Cu and the metal, by about 0.1 eV for each Cu atom in our test against measurement. So it makes Cu₂O unstable against CuO and Cu, though the real one is stable. r²SCAN binds monovalent Cu in halides too weakly against divalent Cu and the metal, by 0.3 to 0.5 eV for each Cu atom in our tests against measurement. So it makes the real CuCl, CuBr and CuI unstable, and halides with less Cu too stable.", "r²SCAN+rVV10 can choose the wrong magnetic order, or give one to a crystal that really has none."], "caution": "The crystal's structure or ground state is in some doubt; see the notes after the results.", "values": {"band_gap_eV": 3.9, "gap_type": "between opposite spins", "valence_top_at": "Γ", "conduction_bottom_at": "zone-boundary point k = (0.5, 0, 0)", "least_direct_gap_eV": 3.94, "least_direct_gap_at": "zone-boundary point k = (0.5, 0, 0)", "sizes_of_the_largest_moments_within_atomic_spheres_μB": {"Cu": 0.75}}, "structure": {"cell": {"a": 7.591, "b": 9.827, "c": 7.406, "beta": 110.13}, "sites": [["Cu", "4e", 0.2141, 0.1459, 0.3521], ["H", "4e", 0.019, 0.5617, 0.7133], ["H", "4e", 0.0937, 0.5228, 0.1837], ["H", "4e", 0.2923, 0.7017, -0.0135], ["H", "4e", 0.3708, 0.7712, 0.2201], ["H", "4e", 0.3998, 0.1406, 0.8475], ["C", "4e", 0.4123, 0.7083, 0.1205], ["C", "4e", 0.461, 0.5664, 0.1997], ["O", "4e", 0.0343, 0.0015, 0.3204], ["O", "4e", 0.3397, 0.0012, 0.7406], ["O", "4e", 0.3782, 0.0198, 0.2834], ["O", "4e", 0.4314, 0.2317, 0.9158], ["Cl", "4e", 0.056, 0.2177, 0.9852]], "relaxed_in": "r²SCAN+rVV10", "starting_structure": "a measured one from the Crystallography Open Database"}, "ground_state": {"method": "r²SCAN+rVV10", "program": "dft", "energy_above_hull_meV_per_atom": 98, "band_gap_eV": 1.57, "magnetic_order": "ferromagnetic", "kind_of_order_is_decided_in_this_method": false}, "notes_on_the_results": {"notes": ["The valence top is in the majority spin, and the conduction bottom in the other.", "The remaining notes are on the crystal's structure and ground state.", "The magnetic order is undecided, since the lowest states are too close to rank with confidence."]}, "run_times": {"this_property": ["HSE06 single point with band energies (52 atoms, 20 k-points, bands at 7 k-points, spin-polarised): 85 s on 16 vCPUs (AMD EPYC)."]}}